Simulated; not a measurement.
{"series": "Competing phases: rutile TiO₂ with 1 Sc for Ti and 1 M for Ti in 8 formula units, in the lowest arrangement found, stress-free", "what_changes": "M", "about": "These values are gathered from the members' own records, and the series may have further members that aren't given here. A pair of members is compared in the methods that have both. The methods disagree on it if two put it in opposite orders, each by more than any stated margin, and it's otherwise too close to tell if one is within that margin. Signs are counted likewise. A percentage is null where the mean size is within the margin. Agreement between methods doesn't show that they're right.", "quantities": [{"quantity": "the anatase phase's energy over the rutile one's, in meV per formula unit", "methods_and_checks": ["DFT in VASP at 0 K, in small ordered cells, from structures that the learned potential PET-MAD proposed. Each functional has its own relaxations, but for HSE06, which is on the r²SCAN+rVV10 structures. Of the checks against measurements that bear on such cells, r²SCAN+rVV10 passed none and missed 1, as the members' records say. A doped cell is one arrangement in one shape of cell, either of which can decide the sign of a change. Every method here puts undoped anatase, brookite and α-PbO₂-type TiO₂ below rutile, though all three are measured to lie above it."], "members": [{"member": "P", "r²SCAN+rVV10": -34.8, "PBEsol": -77.0, "LDA": -49.8, "HSE06": -111.6}, {"member": "Sb", "note": "As the cell repeats, its added Sb and Sc atoms form endless sheets of sites under 4.7 Å apart.", "r²SCAN+rVV10": 46.4, "PBEsol": -15.5, "LDA": 12.2, "HSE06": -37.7}, {"member": "Ta", "note": "As the cell repeats, its added Sc and Ta atoms form endless rows of sites under 4.7 Å apart.", "r²SCAN+rVV10": -1.6, "PBEsol": -61.1, "LDA": -34.8, "HSE06": -88.9}, {"member": "V", "r²SCAN+rVV10": 21.9, "PBEsol": -32.4, "LDA": -14.2, "HSE06": -54.2}], "agreement": {"margin": 1.5, "all methods": {"on_each_member's_sign": {"agree": 2, "disagree": 2}, "on_each_pair's_order": {"agree": 6, "disagree": 0}}, "PBEsol against r²SCAN+rVV10": {"on_each_member's_sign": {"agree": 2, "disagree": 2}, "on_each_pair's_order": {"agree": 6, "disagree": 0}, "mean_difference": -54.5, "mean_absolute_difference_as_percent_of_the_mean_size": 208.1, "mean_absolute_difference_in_changes_between_members_as_percent_of_their_mean_size": 24.1}, "LDA against r²SCAN+rVV10": {"on_each_member's_sign": {"agree": 3, "disagree": 1}, "on_each_pair's_order": {"agree": 6, "disagree": 0}, "mean_difference": -29.6, "mean_absolute_difference_as_percent_of_the_mean_size": 113.2, "mean_absolute_difference_in_changes_between_members_as_percent_of_their_mean_size": 24.1}, "HSE06 against r²SCAN+rVV10": {"on_each_member's_sign": {"agree": 2, "disagree": 2}, "on_each_pair's_order": {"agree": 6, "disagree": 0}, "mean_difference": -81.1, "mean_absolute_difference_as_percent_of_the_mean_size": 309.7, "mean_absolute_difference_in_changes_between_members_as_percent_of_their_mean_size": 15.3}}}, {"quantity": "the α-PbO₂-type phase's energy over the rutile one's, in meV per formula unit", "methods_and_checks": ["DFT in VASP at 0 K, in small ordered cells, from structures that the learned potential PET-MAD proposed. Each functional has its own relaxations, but for HSE06, which is on the r²SCAN+rVV10 structures. Of the checks against measurements that bear on such cells, r²SCAN+rVV10 passed none and missed 1, as the members' records say. A doped cell is one arrangement in one shape of cell, either of which can decide the sign of a change. Every method here puts undoped anatase, brookite and α-PbO₂-type TiO₂ below rutile, though all three are measured to lie above it."], "members": [{"member": "P", "note": "The α-PbO₂-type cell is partly rebuilt, since its framework has 1 bond that the ideal phase lacks.", "r²SCAN+rVV10": -79.0, "PBEsol": -45.8, "LDA": -45.5, "HSE06": -56.1}, {"member": "Sb", "note": "As the cell repeats, its added Sb and Sc atoms form endless sheets of sites under 4.7 Å apart.", "r²SCAN+rVV10": -20.7, "PBEsol": -17.0, "LDA": -25.3, "HSE06": -0.6}, {"member": "Ta", "note": "As the cell repeats, its added Sc and Ta atoms form endless rows of sites under 4.7 Å apart.", "r²SCAN+rVV10": -33.6, "PBEsol": -27.1, "LDA": -36.3, "HSE06": -14.8}, {"member": "V", "r²SCAN+rVV10": -40.5, "PBEsol": -29.3, "LDA": -41.7, "HSE06": -16.7}], "agreement": {"margin": 1.5, "all methods": {"on_each_member's_sign": {"agree": 3, "disagree": 0, "too_close_to_tell": 1}, "on_each_pair's_order": {"agree": 6, "disagree": 0}}, "PBEsol against r²SCAN+rVV10": {"on_each_member's_sign": {"agree": 4, "disagree": 0}, "on_each_pair's_order": {"agree": 6, "disagree": 0}, "mean_difference": 13.7, "mean_absolute_difference_as_percent_of_the_mean_size": 31.4, "mean_absolute_difference_in_changes_between_members_as_percent_of_their_mean_size": 51.3}, "LDA against r²SCAN+rVV10": {"on_each_member's_sign": {"agree": 4, "disagree": 0}, "on_each_pair's_order": {"agree": 6, "disagree": 0}, "mean_difference": 6.25, "mean_absolute_difference_as_percent_of_the_mean_size": 24.2, "mean_absolute_difference_in_changes_between_members_as_percent_of_their_mean_size": 63.7}, "HSE06 against r²SCAN+rVV10": {"on_each_member's_sign": {"agree": 3, "disagree": 0, "too_close_to_tell": 1}, "on_each_pair's_order": {"agree": 6, "disagree": 0}, "mean_difference": 21.4, "mean_absolute_difference_as_percent_of_the_mean_size": 49.3, "mean_absolute_difference_in_changes_between_members_as_percent_of_their_mean_size": 9.8}}}]}